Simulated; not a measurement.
{"formula": "Na3Co2MnO6", "space_group": "C2/m", "property": "band gap", "method": {"name": "HSE06, without phonons or spin–orbit coupling", "program": "dft", "known_error": "In our tests on 44 magnetic insulators of 3d metals, HSE06 missed the measured gap, mostly an edge of absorption, by 0.7 eV on average, and was usually too wide."}, "notes": ["Whether the gap is direct is judged in the zone of the magnetic cell, which is twice as large as the crystal's primitive cell and folds its bands.", "If this gap lies between the filled and the empty d levels of Co, HSE06 may overstate it, since in pyrite it sets such levels over 1 eV farther apart than GW does (Zhang and Jiang, 2021, Front. Chem. 9, 747972).", "Excitations within a partly filled d shell can absorb light far below this gap.", "The remaining notes are on the crystal's structure and ground state.", "r²SCAN+U can choose the wrong magnetic order, or give one to a crystal that really has none."], "structure": {"cell": {"a": 5.166, "b": 8.661, "c": 5.554, "beta": 109.23}, "sites": [["Na", "2a", 0, 0, 0], ["Na", "4g", 0, 0.3328, 0], ["Co", "4h", 0, 0.165, 0.5], ["Mn", "2d", 0, 0.5, 0.5], ["O", "4i", 0.211, 0, 0.7047], ["O", "8j", 0.2344, 0.3322, 0.6905]], "relaxed_in": "r²SCAN+U (U = 2.3 eV on Co and 1.7 eV on Mn)", "starting_structure": "a calculated one from the Open Quantum Materials Database"}, "values": {"band_gap_eV": 2.8, "gap_type": "indirect, but nearly direct", "least_direct_gap_eV": 2.82, "sizes_of_the_largest_moments_within_atomic_spheres_μB": {"Mn": 3.36}}, "ground_state": {"method": "r²SCAN+U", "program": "dft", "energy_above_hull_meV_per_atom": 39, "band_gap_eV": 1.21, "magnetic_order": "antiferromagnetic", "kind_of_order_is_decided_in_this_method": false}, "run_times": {"this_property": ["HSE06 single point with band energies (24 atoms, 32 k-points, bands at 7 k-points, spin-polarised): 2.2 min on 16 vCPUs (Intel Xeon)."]}}